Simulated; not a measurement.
{"series": "The ions of Ru(CO)2L (L neutral), in the gas", "what_changes": "the ligand L", "about": "These values are gathered from the members' own records, and the series may have further members that aren't given here. A pair of members is compared in the methods that have both. The methods disagree on it if two put it in opposite orders, each by more than any stated margin, and it's otherwise too close to tell if one is within that margin. Signs are counted likewise. A percentage is null where the mean size is within the margin. Agreement between methods doesn't show that they're right.", "quantities": [{"quantity": "the vertical ionisation energy, in eV", "methods_and_checks": ["Single points in PySCF, in a triple-zeta basis with diffuse functions (quadruple zeta for CCSD(T)), on ωB97X-D3(BJ) structures, with a shared spin–orbit shift and, unless the value is vertical, zero-point energy. A member may never have been made. The check that follows covers only the members that are marked as within it. On 24 measured vertical ionisation energies of transition metals' compounds (d⁰ and d¹⁰ halides and oxides, metallocenes and two carbonyls), ωB97M-V is off by a mean of 0.22 eV (2.3%), which passes the limit of 5% that was set beforehand, as do its trends."], "members": [{"member": "Ru(cod)(CO)2 (L = cod, 1,5-cyclooctadiene)", "ωB97M-V": 7.29, "PBE0-D3(BJ)": 7.4, "r²SCAN-D4": 7.52, "B2GP-PLYP-D3(BJ)": 7.79}, {"member": "Ru(chd)(CO)2 (L = chd, 1,3-cyclohexadiene)", "ωB97M-V": 7.84, "PBE0-D3(BJ)": 7.88, "r²SCAN-D4": 7.9, "B2GP-PLYP-D3(BJ)": 8.13}, {"member": "Ru(C4H6)(CO)2 (L = C4H6, butadiene)", "ωB97M-V": 8.07, "PBE0-D3(BJ)": 8.13, "r²SCAN-D4": 8.17, "B2GP-PLYP-D3(BJ)": 8.35}, {"member": "Ru(dmbd)(CO)2 (L = dmbd, 2,3-dimethylbutadiene)", "ωB97M-V": 7.82, "PBE0-D3(BJ)": 7.84, "r²SCAN-D4": 7.85, "B2GP-PLYP-D3(BJ)": 8.08}, {"member": "Ru(C2H4)(CO)2 (L = C2H4, ethylene)", "ωB97M-V": 8.06, "PBE0-D3(BJ)": 8.21, "r²SCAN-D4": 8.3, "B2GP-PLYP-D3(BJ)": 8.53, "CCSD(T)": 8.33}, {"member": "Ru(CO)3 (L = CO, carbonyl)", "ωB97M-V": 7.92, "PBE0-D3(BJ)": 8.1, "r²SCAN-D4": 8.23, "B2GP-PLYP-D3(BJ)": 8.4, "CCSD(T)": 8.19}, {"member": "Ru(CO)2(N2) (L = N2, dinitrogen)", "ωB97M-V": 7.21, "PBE0-D3(BJ)": 7.38, "r²SCAN-D4": 7.52, "B2GP-PLYP-D3(BJ)": 7.69, "CCSD(T)": 7.49}, {"member": "Ru(CO)2(CNMe) (L = CNMe, methyl isocyanide)", "ωB97M-V": 6.44, "PBE0-D3(BJ)": 6.56, "r²SCAN-D4": 6.66, "B2GP-PLYP-D3(BJ)": 6.9, "CCSD(T)": 6.72}, {"member": "Ru(CO)2(PF3) (L = PF3, trifluorophosphine)", "ωB97M-V": 7.94, "PBE0-D3(BJ)": 8.07, "r²SCAN-D4": 8.14, "B2GP-PLYP-D3(BJ)": 8.39}, {"member": "Ru(CO)2(PH3) (L = PH3, phosphine)", "ωB97M-V": 6.81, "PBE0-D3(BJ)": 6.9, "r²SCAN-D4": 6.99, "B2GP-PLYP-D3(BJ)": 7.26, "CCSD(T)": 7.1}, {"member": "Ru(CO)2(PMe3) (L = PMe3, trimethylphosphine)", "ωB97M-V": 6.33, "PBE0-D3(BJ)": 6.39, "r²SCAN-D4": 6.47, "B2GP-PLYP-D3(BJ)": 6.79}, {"member": "Ru(CO)2(NH3) (L = NH3, ammine)", "ωB97M-V": 6.61, "PBE0-D3(BJ)": 6.7, "r²SCAN-D4": 6.78, "B2GP-PLYP-D3(BJ)": 7.1, "CCSD(T)": 6.93}, {"member": "Ru(CO)2(tBu-dad) (L = tBu-dad, 1,4-di-tert-butyl-1,4-diazabutadiene)", "note": "The singlet of Ru(CO)2(tBu-dad) lies too close to its triplet to be sure of its spin.", "ωB97M-V": 5.91, "PBE0-D3(BJ)": 6.01, "r²SCAN-D4": 6.04, "B2GP-PLYP-D3(BJ)": 5.89}], "agreement": {"margin": 0.05, "all methods": {"on_each_member's_sign": {"agree": 13, "disagree": 0}, "on_each_pair's_order": {"agree": 72, "disagree": 1, "too_close_to_tell": 5}}, "PBE0-D3(BJ) against ωB97M-V": {"on_each_member's_sign": {"agree": 13, "disagree": 0}, "on_each_pair's_order": {"agree": 73, "disagree": 0, "too_close_to_tell": 5}, "mean_difference": 0.102, "mean_absolute_difference_in_changes_between_members_as_percent_of_their_mean_size": 6.6}, "r²SCAN-D4 against ωB97M-V": {"on_each_member's_sign": {"agree": 13, "disagree": 0}, "on_each_pair's_order": {"agree": 72, "disagree": 1, "too_close_to_tell": 5}, "mean_difference": 0.178, "mean_absolute_difference_as_percent_of_the_mean_size": 2.5, "mean_absolute_difference_in_changes_between_members_as_percent_of_their_mean_size": 11.6}, "B2GP-PLYP-D3(BJ) against ωB97M-V": {"on_each_member's_sign": {"agree": 13, "disagree": 0}, "on_each_pair's_order": {"agree": 73, "disagree": 0, "too_close_to_tell": 5}, "mean_difference": 0.388, "mean_absolute_difference_as_percent_of_the_mean_size": 5.4, "mean_absolute_difference_in_changes_between_members_as_percent_of_their_mean_size": 16.6}, "CCSD(T) against ωB97M-V": {"on_each_member's_sign": {"agree": 6, "disagree": 0}, "on_each_pair's_order": {"agree": 15, "disagree": 0}, "mean_difference": 0.285, "mean_absolute_difference_as_percent_of_the_mean_size": 4.0, "mean_absolute_difference_in_changes_between_members_as_percent_of_their_mean_size": 2.5}}}, {"quantity": "the adiabatic ionisation energy, in eV", "methods_and_checks": ["Single points in PySCF, in a triple-zeta basis with diffuse functions (quadruple zeta for CCSD(T)), on ωB97X-D3(BJ) structures, with a shared spin–orbit shift and, unless the value is vertical, zero-point energy. A member may never have been made. Each ion has the lowest form that any start reached. Other isomers weren't searched for, and may lie lower. The check that follows covers only the members that are marked as within it. On 23 measured adiabatic ionisation energies of transition metals' compounds (small oxides, carbonyls, Cp compounds and three monofluorides), ωB97M-V is off by a mean of 0.22 eV (2.9%), which passes the limit of 5% that was set beforehand, as do its trends."], "members": [{"member": "Ru(cod)(CO)2 (L = cod, 1,5-cyclooctadiene)", "ωB97M-V": 6.21, "PBE0-D3(BJ)": 6.33, "r²SCAN-D4": 6.55, "B2GP-PLYP-D3(BJ)": 6.77}, {"member": "Ru(chd)(CO)2 (L = chd, 1,3-cyclohexadiene)", "ωB97M-V": 6.7, "PBE0-D3(BJ)": 6.86, "r²SCAN-D4": 6.98, "B2GP-PLYP-D3(BJ)": 7.22}, {"member": "Ru(C4H6)(CO)2 (L = C4H6, butadiene)", "ωB97M-V": 6.99, "PBE0-D3(BJ)": 7.13, "r²SCAN-D4": 7.31, "B2GP-PLYP-D3(BJ)": 7.42}, {"member": "Ru(dmbd)(CO)2 (L = dmbd, 2,3-dimethylbutadiene)", "ωB97M-V": 6.72, "PBE0-D3(BJ)": 6.87, "r²SCAN-D4": 6.98, "B2GP-PLYP-D3(BJ)": 7.19}, {"member": "Ru(C2H4)(CO)2 (L = C2H4, ethylene)", "note": "ωB97M-V is 0.36 eV from CCSD(T) for this value, so the main value is unsure.", "ωB97M-V": 6.95, "PBE0-D3(BJ)": 7.21, "r²SCAN-D4": 7.39, "B2GP-PLYP-D3(BJ)": 7.54, "CCSD(T)": 7.32}, {"member": "Ru(CO)3 (L = CO, carbonyl)", "note": "ωB97M-V is 0.38 eV from CCSD(T) for this value, so the main value is unsure.", "ωB97M-V": 7.16, "PBE0-D3(BJ)": 7.47, "r²SCAN-D4": 7.69, "B2GP-PLYP-D3(BJ)": 7.8, "CCSD(T)": 7.53}, {"member": "Ru(CO)2(N2) (L = N2, dinitrogen)", "note": "ωB97M-V is 0.40 eV from CCSD(T) for this value, so the main value is unsure.", "ωB97M-V": 7.01, "PBE0-D3(BJ)": 7.3, "r²SCAN-D4": 7.49, "B2GP-PLYP-D3(BJ)": 7.65, "CCSD(T)": 7.41}, {"member": "Ru(CO)2(CNMe) (L = CNMe, methyl isocyanide)", "note": "ωB97M-V is 0.39 eV from CCSD(T) for this value, so the main value is unsure.", "ωB97M-V": 6.24, "PBE0-D3(BJ)": 6.47, "r²SCAN-D4": 6.63, "B2GP-PLYP-D3(BJ)": 6.85, "CCSD(T)": 6.63}, {"member": "Ru(CO)2(PF3) (L = PF3, trifluorophosphine)", "ωB97M-V": 7.11, "PBE0-D3(BJ)": 7.34, "r²SCAN-D4": 7.51, "B2GP-PLYP-D3(BJ)": 7.68}, {"member": "Ru(CO)2(PH3) (L = PH3, phosphine)", "note": "ωB97M-V is 0.39 eV from CCSD(T) for this value, so the main value is unsure.", "ωB97M-V": 6.57, "PBE0-D3(BJ)": 6.75, "r²SCAN-D4": 6.89, "B2GP-PLYP-D3(BJ)": 7.15, "CCSD(T)": 6.96}, {"member": "Ru(CO)2(PMe3) (L = PMe3, trimethylphosphine)", "ωB97M-V": 6.08, "PBE0-D3(BJ)": 6.22, "r²SCAN-D4": 6.35, "B2GP-PLYP-D3(BJ)": 6.67}, {"member": "Ru(CO)2(NH3) (L = NH3, ammine)", "note": "ωB97M-V is 0.43 eV from CCSD(T) for this value, so the main value is unsure.", "ωB97M-V": 6.38, "PBE0-D3(BJ)": 6.57, "r²SCAN-D4": 6.73, "B2GP-PLYP-D3(BJ)": 7.03, "CCSD(T)": 6.82}, {"member": "Ru(CO)2(tBu-dad) (L = tBu-dad, 1,4-di-tert-butyl-1,4-diazabutadiene)", "note": "The singlet of Ru(CO)2(tBu-dad) lies too close to its triplet to be sure of its spin.", "ωB97M-V": 5.59, "PBE0-D3(BJ)": 5.8, "r²SCAN-D4": 5.92, "B2GP-PLYP-D3(BJ)": 5.73}], "agreement": {"margin": 0.05, "all methods": {"on_each_member's_sign": {"agree": 13, "disagree": 0}, "on_each_pair's_order": {"agree": 71, "disagree": 0, "too_close_to_tell": 7}}, "PBE0-D3(BJ) against ωB97M-V": {"on_each_member's_sign": {"agree": 13, "disagree": 0}, "on_each_pair's_order": {"agree": 72, "disagree": 0, "too_close_to_tell": 6}, "mean_difference": 0.201, "mean_absolute_difference_as_percent_of_the_mean_size": 3.0, "mean_absolute_difference_in_changes_between_members_as_percent_of_their_mean_size": 13.0}, "r²SCAN-D4 against ωB97M-V": {"on_each_member's_sign": {"agree": 13, "disagree": 0}, "on_each_pair's_order": {"agree": 72, "disagree": 0, "too_close_to_tell": 6}, "mean_difference": 0.362, "mean_absolute_difference_as_percent_of_the_mean_size": 5.5, "mean_absolute_difference_in_changes_between_members_as_percent_of_their_mean_size": 17.4}, "B2GP-PLYP-D3(BJ) against ωB97M-V": {"on_each_member's_sign": {"agree": 13, "disagree": 0}, "on_each_pair's_order": {"agree": 71, "disagree": 0, "too_close_to_tell": 7}, "mean_difference": 0.538, "mean_absolute_difference_as_percent_of_the_mean_size": 8.2, "mean_absolute_difference_in_changes_between_members_as_percent_of_their_mean_size": 24.1}, "CCSD(T) against ωB97M-V": {"on_each_member's_sign": {"agree": 6, "disagree": 0}, "on_each_pair's_order": {"agree": 15, "disagree": 0}, "mean_difference": 0.393, "mean_absolute_difference_as_percent_of_the_mean_size": 5.9, "mean_absolute_difference_in_changes_between_members_as_percent_of_their_mean_size": 6.4}}}, {"quantity": "the adiabatic electron affinity, in eV"}, {"quantity": "the peak of the total cross section for ionisation by electrons, in Å²", "methods_and_checks": ["The binary-encounter-Bethe (BEB) model, on PySCF's Hartree–Fock orbitals with its threshold moved to DFT's ionisation energy, or on G₀W₀'s levels from ωB97X-D3(BJ). Both have core potentials beyond Ne. On 1 measured peak cross section of a transition metal's compound, BEB on Hartree–Fock's levels is off by 0.30 Å² (2.0%), but that is too few to judge."], "members": [{"member": "Ru(cod)(CO)2 (L = cod, 1,5-cyclooctadiene)", "BEB on Hartree–Fock's levels": 29.8, "BEB on G₀W₀'s levels": 35.0}, {"member": "Ru(chd)(CO)2 (L = chd, 1,3-cyclohexadiene)", "BEB on Hartree–Fock's levels": 24.0, "BEB on G₀W₀'s levels": 28.3}, {"member": "Ru(C4H6)(CO)2 (L = C4H6, butadiene)", "BEB on Hartree–Fock's levels": 19.6, "BEB on G₀W₀'s levels": 23.1}, {"member": "Ru(dmbd)(CO)2 (L = dmbd, 2,3-dimethylbutadiene)", "BEB on Hartree–Fock's levels": 24.6, "BEB on G₀W₀'s levels": 29.1}, {"member": "Ru(C2H4)(CO)2 (L = C2H4, ethylene)", "BEB on Hartree–Fock's levels": 16.0, "BEB on G₀W₀'s levels": 18.6}, {"member": "Ru(CO)3 (L = CO, carbonyl)", "BEB on Hartree–Fock's levels": 13.4, "BEB on G₀W₀'s levels": 15.7}, {"member": "Ru(CO)2(N2) (L = N2, dinitrogen)", "BEB on Hartree–Fock's levels": 14.0, "BEB on G₀W₀'s levels": 16.3}, {"member": "Ru(CO)2(CNMe) (L = CNMe, methyl isocyanide)", "BEB on Hartree–Fock's levels": 18.0, "BEB on G₀W₀'s levels": 21.1}, {"member": "Ru(CO)2(PF3) (L = PF3, trifluorophosphine)", "BEB on Hartree–Fock's levels": 15.6, "BEB on G₀W₀'s levels": 18.5}, {"member": "Ru(CO)2(PH3) (L = PH3, phosphine)", "BEB on Hartree–Fock's levels": 16.2, "BEB on G₀W₀'s levels": 18.8}, {"member": "Ru(CO)2(PMe3) (L = PMe3, trimethylphosphine)", "BEB on Hartree–Fock's levels": 23.8, "BEB on G₀W₀'s levels": 27.8}, {"member": "Ru(CO)2(NH3) (L = NH3, ammine)", "BEB on Hartree–Fock's levels": 15.2, "BEB on G₀W₀'s levels": 17.8}, {"member": "Ru(CO)2(tBu-dad) (L = tBu-dad, 1,4-di-tert-butyl-1,4-diazabutadiene)", "note": "The singlet of Ru(CO)2(tBu-dad) lies too close to its triplet to be sure of its spin.", "BEB on Hartree–Fock's levels": 38.5, "BEB on G₀W₀'s levels": 45.6}], "agreement": {"BEB on G₀W₀'s levels against BEB on Hartree–Fock's levels": {"on_each_member's_sign": {"agree": 13, "disagree": 0}, "on_each_pair's_order": {"agree": 78, "disagree": 0}, "mean_difference": 3.62, "mean_absolute_difference_as_percent_of_the_mean_size": 17.5, "mean_absolute_difference_in_changes_between_members_as_percent_of_their_mean_size": 19.1}}}, {"quantity": "the mean static electronic polarisability, in Å³", "methods_and_checks": ["ωB97M-V without its VV10 term, in PySCF, with all electrons in x2c-TZVPPall and diffuse functions. The polarisability is the electronic part alone, from the dipole in small static fields. The check that follows covers only the members that are marked as within it. On 16 measured polarisabilities (of hydrides, halides, three metallocenes and OsO4), ωB97M-V is off by a mean of 0.31 Å³ (3.6%), which passes the limit of 6% that was set beforehand, as do its trends."], "members": [{"member": "Ru(cod)(CO)2 (L = cod, 1,5-cyclooctadiene)", "ωB97M-V": 23.7}, {"member": "Ru(chd)(CO)2 (L = chd, 1,3-cyclohexadiene)", "ωB97M-V": 19.5}, {"member": "Ru(C4H6)(CO)2 (L = C4H6, butadiene)", "ωB97M-V": 16.7}, {"member": "Ru(dmbd)(CO)2 (L = dmbd, 2,3-dimethylbutadiene)", "ωB97M-V": 20.5}, {"member": "Ru(C2H4)(CO)2 (L = C2H4, ethylene)", "ωB97M-V": 13.9}, {"member": "Ru(CO)3 (L = CO, carbonyl)", "ωB97M-V": 12.8}, {"member": "Ru(CO)2(N2) (L = N2, dinitrogen)", "ωB97M-V": 13.4}, {"member": "Ru(CO)2(CNMe) (L = CNMe, methyl isocyanide)", "ωB97M-V": 17.1}, {"member": "Ru(CO)2(PF3) (L = PF3, trifluorophosphine)", "ωB97M-V": 14.0}, {"member": "Ru(CO)2(PH3) (L = PH3, phosphine)", "ωB97M-V": 15.4}, {"member": "Ru(CO)2(PMe3) (L = PMe3, trimethylphosphine)", "ωB97M-V": 21.1}, {"member": "Ru(CO)2(NH3) (L = NH3, ammine)", "ωB97M-V": 12.9}, {"member": "Ru(CO)2(tBu-dad) (L = tBu-dad, 1,4-di-tert-butyl-1,4-diazabutadiene)", "note": "The singlet of Ru(CO)2(tBu-dad) lies too close to its triplet to be sure of its spin.", "ωB97M-V": 31.4}]}]}